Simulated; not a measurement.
{"formula": "CoPd3", "space_group": "P6_3/mmc", "property": "Bader charges", "method": {"name": "r²SCAN, with Bader's analysis of the density", "program": "our DFT code", "known_error": "In our tests on over 100 crystals, our DFT code's and VASP's mean charges of an element differed by 0.01 e in the median, and by about 0.3 e at most, in perchlorates, where our DFT code's match a calculation with all the electrons."}, "notes": ["A Bader charge is not an oxidation state: in a salt it's usually smaller, and in an alloy it also counts how the atoms share the space.", "Our own script averages the atoms' charges, and gives any maximum of the density on a bond between two like atoms of a non-metal or metalloid to those atoms.", "Electrons between the atoms, as in an electride, count as an atom's unless the density has a maximum there.", "The remaining notes are on the crystal's structure and ground state.", "r²SCAN puts the magnetic metals Cr, Fe and Co too low in energy beside many of their compounds, so one that has been made can seem unstable, most of all where that element is among its competing phases.", "r²SCAN can give a metal moments that are too large, or that the real one lacks, and can choose the wrong order."], "caution": "The crystal's structure or ground state is in some doubt; see the notes after the results.", "values": {"mean_charges_e": {"Co": 0.58, "Pd": -0.19}, "mean_basin_volumes_Å3": {"Co": 11.0, "Pd": 15.3}}, "structure": {"cell": {"a": 5.449, "c": 4.433}, "sites": [["Co", "2c", "1/3", "2/3", 0.25], ["Pd", "6h", 0.8307, 0.6614, 0.25]], "relaxed_in": "r²SCAN", "starting_structure": "a calculated one from the Materials Project"}, "ground_state": {"method": "r²SCAN", "program": "our DFT code", "energy_above_hull_meV_per_atom": 47, "magnetic_order": "ferromagnetic"}, "notes_on_the_results": {"notes": ["The remaining notes are on the crystal's structure and ground state.", "Another structure of this formula, one from Alexandria in space group P4/mmm, lies 42 meV per atom below the crystal.", "A distortion to a lower symmetry strains the crystal by up to 0.8% and shifts atoms by up to 0.03 Å, which is averaged out in the structure that is given."]}, "run_times": {"this_property": ["Our DFT code, r²SCAN single point with Bader charges (16 atoms, 550 k-points, spin-polarised): 76 s on 16 vCPUs (AMD EPYC)."]}}